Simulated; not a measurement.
{"formula": "C8H9F8N4NiP", "space_group": "P4/nmm", "property": "effective masses", "method": {"name": "r²SCAN+rVV10 without spin–orbit coupling or phonons, as the bare bands' conductivity masses, averaged over each edge's carriers at 300 K", "program": "The DFT code and BoltzTraP2 26.3.1"}, "notes": ["A carrier's mass is the harmonic mean over directions.", "The distance to the next band is the least at one k-point, among the states within 0.1 eV of the edge.", "The moments are held in their order, which a real crystal may have lost at 300 K. Another order, even of nearly the same energy, can halve or double a heavy mass.", "Values are capped at 50 mₑ. A heavier mass is only rough, and the interpolation's noise can make it far too light.", "The remaining notes are on the crystal's structure and ground state.", "Without a U, the gap in r²SCAN+rVV10 of a compound with moments on an open d shell can be several times too narrow.", "r²SCAN+rVV10 can choose the wrong magnetic order, or give one to a crystal that really has none."], "caution": "Some of these results are doubtful; see the notes after them.", "structure": {"origin_choice": 2, "cell": {"a": 9.747, "c": 6.296}, "sites": [["Ni", "2a", 0.75, 0.25, 0], ["C", "16k", 0.0246, 0.5756, 0.1723], ["P", "2c", 0.25, 0.25, 0.4012], ["N", "8g", 0.1005, 0.8995, 0], ["H", "2b", 0.75, 0.25, 0.5], ["H", "16k", 0.0442, 0.6357, 0.3131], ["F", "2c", 0.25, 0.25, 0.1462], ["F", "2c", 0.25, 0.25, 0.6578], ["F", "4f", 0.75, 0.25, 0.3216], ["F", "8i", 0.25, 0.0832, 0.4023]], "relaxed_in": "r²SCAN+rVV10", "starting_structure": "a measured one from the Crystallography Open Database"}, "values": {"electron_mass_mₑ": 4.5, "electron_masses_by_direction_mₑ": {"in the ab plane": 3.3, "along c": 19}, "electron_density_of_states_mass_mₑ": 4.9, "effective_density_of_conduction_states_at_300_K_per_cm3": 2.7e+20, "distance_to_the_next_conduction_band_of_its_spin_eV": 0.0, "hole_mass_mₑ": 23, "hole_masses_by_direction_mₑ": {"in the ab plane": 16, "along c": "over 50"}, "hole_density_of_states_mass_mₑ": 16, "effective_density_of_valence_states_at_300_K_per_cm3": 1.6e+21, "distance_to_the_next_valence_band_of_its_spin_eV": 0.0}, "ground_state": {"method": "r²SCAN+rVV10", "program": "dft", "energy_above_hull_meV_per_atom": 182, "magnetic_order": "antiferromagnetic"}, "notes_on_the_results": {"notes": ["Holes: 15.8 mₑ in the ab plane and 180 along c, with a harmonic mean of 22.7. Their density-of-states mass, with all bands and valleys, is 15.8 mₑ. At the edge's own wavevector, the next band of its spin lies 0.01 eV lower. Among the states within 0.1 eV of the edge, that vertical distance falls to zero.", "The gap of these bands, 2.16 eV, is well under HSE06's, 3.66, but HSE06 can overstate the gaps of such compounds, so either may be the nearer.", "The magnetic cell is twice as large as the crystal's primitive cell. That folds the bands, so the next band can be the same one, brought from another wavevector."], "on_the_method": {"known_error": "We have no test on magnets or on bands as narrow as its electrons' and holes', whose masses depend strongly on the functional, and whose real carriers often hop as small polarons."}}, "run_times": {"this_property": ["r²SCAN+rVV10 single point with band energies, 8 runs (124 atoms, 36 k-points, spin-polarised): from 42 s (bands at 2 k-points) to 7.4 min (bands at 160 k-points) on 16 vCPUs (AMD EPYC), summing to 34 min.", "BoltzTraP2, band interpolation and Boltzmann transport (124 atoms, 20 bands, 91 irreducible k-points): 3 s on 4 vCPUs (Intel Xeon).", "Together these used 9.0 vCPU-hours."]}}